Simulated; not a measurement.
{"formula": "Ba3Au4", "space_group": "R-3", "property": "electric field gradients and quadrupole couplings", "method": {"name": "r²SCAN", "program": "dft", "known_error": "These runs use's own PAW data, which differ from the ground state's."}, "notes": ["The gradients are for atoms at rest. Vzz is the tensor's principal value of largest size. A coupling is the size of eQVzz/h, for the isotope's tabulated quadrupole moment Q (Stone, IAEA, INDC(NDS)-0833, 2021). A site's number counts its element's sites in the structure's order.", "Spin–orbit coupling is left out, which can move the gradients at and beside Au. In our tests it moved some heavy elements' by next to nothing, and Bi's in Bi₂Se₃ by over half."], "caution": "Some of these results are doubtful; see the notes after them.", "structure": {"cell": {"a": 15.003, "c": 6.617}, "sites": [["Ba", "18f", 0.0445, 0.2074, 0.2394], ["Au", "3a", 0, 0, 0], ["Au", "3b", 0, 0, 0.5], ["Au", "18f", 0.0529, 0.4459, 0.3911]], "relaxed_in": "r²SCAN", "starting_structure": "a calculated one, made by putting other elements into a structure from the Materials Project or the Crystallography Open Database and relaxing it with the learned potential PET-OMat"}, "values": {"sites": {"Ba": {"Vzz_1e21_V_per_m2": -4.46, "asymmetry": 0.84, "isotope": "137Ba", "quadrupole_coupling_size_MHz": 25.4, "highest_NQR_line_MHz": 14.1}, "Au1": {"Vzz_1e21_V_per_m2": -18.6, "asymmetry": 0.0, "Vzz_axis": "along c (towards a neighbouring Au)", "isotope": "197Au", "quadrupole_coupling_size_MHz": 246, "highest_NQR_line_MHz": 123}, "Au2": {"Vzz_1e21_V_per_m2": -16.9, "asymmetry": 0.0, "Vzz_axis": "along c (towards a neighbouring Au)", "isotope": "197Au", "quadrupole_coupling_size_MHz": 224, "highest_NQR_line_MHz": 112}, "Au3": {"Vzz_1e21_V_per_m2": 11.3, "asymmetry": 0.62, "Vzz_axis": "towards a neighbouring Ba", "isotope": "197Au", "quadrupole_coupling_size_MHz": 150, "highest_NQR_line_MHz": 79.6}}}, "ground_state": {"method": "r²SCAN", "program": "dft", "energy_above_hull_meV_per_atom": 24, "magnetic_order": "none"}, "notes_on_the_results": {"notes": ["By Löwdin's projections in the DFT code, Au1's d orbitals hold 9.71 electrons, and dxy + dx²−y² − (dxz + dyz)/2 − dz² is −0.02, with z along the axis of Vzz; Au2's d orbitals hold 9.73 electrons, and dxy + dx²−y² − (dxz + dyz)/2 − dz² is −0.01, with z along the axis of Vzz; Au3's d orbitals hold 9.74 electrons, and dxy + dx²−y² − (dxz + dyz)/2 − dz² is +0.01, with z along the axis of Vzz. These counts move charge from anions to cations, so they compare only between sites with like neighbours, and to about 0.03 electron. A positive imbalance makes Vzz more positive, but uneven p orbitals, which aren't counted, often outweigh it.", "The gradient at Au1, Au2 and Au3 is less sure than the known error says. Those of linear gold(I) were 11 to 38% too small, and those of square-planar gold(III) up to 1.9 mm/s off, most of all where the measured one is near zero.", "At Ba, a coarser mesh of k-points may change the gradient by up to a quarter, or by 0.04 × 10²¹ V/m² where it is small.", "Where the asymmetry is near 1, Vzz's sign and axis say little.", "The remaining notes are on the crystal's structure and ground state.", "Another structure of this formula, one built by analogy with a form of Ba₃PdAu₃, in space group Immm, lies 22 meV per atom below the crystal."]}, "run_times": {"this_property": ["r²SCAN single point with electric field gradients (14 atoms, 490 k-points): 2.7 min on 4 vCPUs (Intel Xeon).", "r²SCAN single point with electric field gradients on a coarser k-mesh as a check (14 atoms, 250 k-points): 63 s on 4 vCPUs (Intel Xeon).", "r²SCAN single point (14 atoms, 250 k-points): 36 s on 16 vCPUs (Intel Xeon).", "Together these used 25 vCPU-minutes."]}}